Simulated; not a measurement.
{"material": "amorphous SiO₂/largely crystalline HfO₂ with an oxide layer of 75% Tb and 25% Ti", "family": "dipole layers between amorphous silica and largely crystalline hafnia", "design": {"dopant": "Ti", "codopant": "Tb", "share": 75}, "added_cations_1e14_per_cm2": {"Tb": 5.44, "Ti": 1.81}, "method": "Learned potentials made this structure. NEP89 quenched the two films, and PET-MAD relaxed them, and then, with every mass set to 25 u, melted the middle of the stack at 5000 K, held it at 3200 K for 4.5 ps, cooled it to 1400 K in 9 ps and then to 100 K, and relaxed it. r²SCAN in our DFT code at 500 eV (PAW, Γ point, dipole correction) then relaxed it for up to 12 steps, towards 0.12 eV/Å. Atoms tagged 0 stayed where the potentials put them, and those tagged 2 moved as one body. The undoped stacks' and crystalline oxides' values were calculated beforehand in our DFT code, with the same PAW files. A threshold shift is the vacuum step of a blank, which is the same stack with a layer of HfO₂, less this stack's. The learned potential is poor for open 4f shells, so it melted Y in place of Tb, and only the DFT relaxation tells the two apart. There Tb is trivalent, with its 4f electrons held in the core, so their levels are left out of the gap.", "check_against_measurements": "This method missed its check: for six elements, differences between mean shifts were 0.32 V off, where 0.25 was allowed and predicting no change gives 0.44. That supports a large change's direction, and not its size. The other quantities are unchecked. No measured shift was compared for Tb. Measured with Ti alone, in other stacks: about +0.25 V for 1 nm of its oxide (Maeng et al., Applied Physics Letters 96, 082905, 2010).", "limits": "There is no silicon channel, gate metal or fixed charge, and the layer was put at the interface by hand. The potentials have no explicit long-range electrostatics. PET-MAD's energies favour large dipoles more than r²SCAN's do, so it probably exaggerates differences between layers. The slab's free faces can set its gap. The melt's height is fixed by an assumed volume for each oxide, which the added thickness mostly repeats.", "note": "This is one small glass. Its step scatters from glass to glass by 0.6 to 1.2 V, depending on the layer, so only the mean of many is a prediction. A state's shares are as our DFT code divides it among the atoms, and another division would give other shares.", "caution": "Some of these results are doubtful; see the notes after them.", "zero_of_the_shifts": "The blank only adds HfO₂ to HfO₂, which should shift nothing, yet its vacuum step lies 0.26 ± 0.05 V from that of the stack with no layer, for an unknown cause. So the zero of these shifts is unsure by about that much, and those from the blank were mostly more negative than the measured ones. This layer's mean shift is negative from the blank and positive from the stack with no layer, so the calculation doesn't show which way it moves a threshold.", "threshold_shift_of_all_cells_V": {"mean": -0.257, "standard_error": 0.068, "cells": 128, "mean_from_the_stack_with_no_layer": 0.008}, "r2SCAN": {"vacuum_step_hafnia_less_silica_eV": -1.472, "slab_gap_eV": 3.904, "highest_filled_state_shares": {"O": 0.93, "Si": 0.01, "Hf": 0.02, "Tb": 0.01, "Ti": 0.03}, "lowest_empty_state_shares": {"O": 0.21, "Si": 0.0, "Hf": 0.05, "Tb": 0.03, "Ti": 0.71}, "threshold_shift_V": 0.049, "largest_force_left_eV_per_angstrom": 0.111, "dopants": {"Tb": {"effective_coordination_number": 5.31, "oxygen_bond_angstrom": 2.285, "share_of_its_oxygens_on_Si": 0.42, "share_of_its_oxygens_on_Hf": 0.46}, "Ti": {"effective_coordination_number": 4.06, "oxygen_bond_angstrom": 1.863, "share_of_its_oxygens_on_Si": 0.0, "share_of_its_oxygens_on_Hf": 0.7}}, "Si_O_Si_bridges": 44, "oxygens_on_one_Si": 8, "O_O_bonds": 0}, "structure_from_the_learned_potentials": {"cell_angstrom": [10.5, 10.5, 29.0], "elements": "O O Si O O O O O O Si Si O Si Si Si O O O Si O O O Si O O O Si Si O O Si O O O Si O Si O O Si O O O O O Si O Si O Si Si O O Si Si Si O O O O O Si O O O O Si Si O O O O Hf Hf O Hf O O Hf O Hf O O Hf Hf O Hf O Hf O O O O O O Hf O O O O O Hf O Hf O O Hf Hf O O Hf O O O O O O O O O Hf O O O O Hf O O Hf Hf Hf O O Hf O Hf Hf O O O O O Hf O O O O O Tb Tb Ti Tb Tb O O O O Tb Tb O O Ti O O O", "tags": "100001000111110101000100000111101001000111011101100111001001000100101010111212121111222121222211111122111121212122212122121122121111222222221122111111111111111111111", "positions_angstrom": [[5.314, 4.523, 10.192], [2.27, 1.735, 8.399], [4.449, 5.534, 6.202], [8.019, 7.15, 5.209], [8.524, 3.012, 6.433], [10.341, 5.016, 10.518], [5.318, 6.712, 5.461], [0.569, 9.319, 8.649], [6.514, 10.289, 7.699], [2.951, 0.769, 9.581], [1.004, 7.653, 12.245], [5.944, 8.684, 9.873], [0.506, 0.988, 11.434], [9.097, 9.342, 12.555], [6.81, 8.898, 8.517], [6.382, 4.274, 12.612], [5.598, 1.404, 5.836], [8.339, 9.026, 9.118], [6.651, 0.181, 6.101], [6.735, 7.722, 7.407], [9.37, 0.597, 7.853], [8.981, 10.045, 13.979], [8.494, 4.187, 7.546], [1.124, 5.967, 8.324], [9.398, 8.479, 6.9], [2.342, 7.92, 7.178], [1.857, 1.486, 6.811], [9.668, 3.557, 10.23], [4.267, 1.18, 10.391], [1.719, 6.22, 12.888], [7.584, 3.159, 12.667], [7.057, 4.287, 8.246], [4.19, 5.676, 12.368], [2.818, 5.676, 6.108], [5.484, 4.293, 8.591], [6.055, 0.021, 15.424], [4.62, 2.615, 6.334], [8.17, 0.663, 5.664], [8.886, 5.684, 7.13], [6.264, 8.28, 11.438], [9.969, 7.945, 12.649], [6.398, 6.659, 11.472], [1.88, 10.378, 6.579], [1.997, 8.718, 12.891], [0.086, 2.301, 10.593], [1.061, 5.904, 9.918], [4.791, 5.529, 7.797], [2.67, 5.149, 12.058], [5.088, 8.835, 12.425], [1.972, 9.331, 7.813], [1.638, 6.504, 6.858], [8.375, 3.416, 11.226], [8.424, 3.312, 14.066], [5.618, 5.26, 11.608], [9.27, 1.555, 6.529], [6.573, 7.714, 5.787], [1.017, 7.359, 10.638], [0.367, 1.914, 6.252], [4.869, 4.063, 5.602], [6.908, 1.678, 12.823], [4.868, 2.918, 7.936], [9.285, 6.987, 6.248], [3.149, 9.836, 8.805], [6.64, 5.618, 16.338], [9.59, 3.572, 8.574], [6.321, 9.27, 5.314], [2.154, 2.371, 13.478], [9.541, 9.507, 8.156], [3.998, 4.229, 15.575], [3.066, 2.214, 6.014], [2.429, 5.211, 10.472], [0.346, 6.641, 5.856], [6.745, 1.824, 18.396], [8.548, 4.229, 19.721], [10.17, 0.388, 20.014], [3.187, 0.693, 22.254], [8.31, 0.453, 18.144], [8.437, 9.784, 21.775], [4.956, 9.539, 19.65], [6.686, 7.379, 23.788], [10.17, 1.635, 18.295], [6.738, 3.196, 19.838], [1.713, 5.608, 18.16], [3.15, 7.13, 17.903], [10.187, 5.94, 22.265], [3.183, 4.566, 23.739], [8.44, 3.276, 23.361], [10.278, 3.119, 19.853], [4.938, 8.527, 23.359], [3.318, 9.396, 15.382], [1.438, 7.056, 21.973], [4.936, 1.811, 21.968], [4.937, 7.058, 21.97], [3.185, 9.816, 23.722], [10.265, 5.614, 16.426], [8.41, 9.493, 19.578], [10.243, 5.679, 20.011], [4.811, 5.677, 18.068], [6.687, 0.432, 20.133], [8.445, 8.024, 17.96], [10.185, 7.378, 23.788], [3.187, 5.939, 22.265], [3.184, 0.424, 20.073], [1.51, 4.298, 19.691], [5.078, 0.478, 18.201], [3.173, 3.144, 19.974], [6.686, 5.943, 22.262], [3.161, 1.717, 18.466], [10.191, 2.126, 23.782], [6.593, 5.741, 20.048], [8.437, 8.53, 23.36], [6.684, 2.787, 16.391], [8.442, 4.535, 21.782], [1.441, 1.81, 21.963], [1.432, 9.782, 21.775], [4.927, 8.421, 17.603], [6.689, 9.822, 23.731], [3.211, 8.433, 19.595], [4.942, 9.783, 21.776], [10.192, 4.568, 23.739], [1.373, 9.456, 19.586], [3.187, 2.123, 23.788], [6.614, 8.373, 19.685], [8.593, 2.994, 18.02], [4.933, 4.532, 21.782], [4.936, 3.275, 23.363], [10.15, 8.366, 19.798], [6.688, 4.569, 23.733], [4.842, 4.428, 19.742], [6.731, 6.836, 18.25], [10.181, 6.831, 18.233], [4.838, 3.069, 18.127], [8.436, 7.059, 21.971], [10.189, 0.691, 22.255], [6.687, 2.129, 23.784], [1.437, 8.526, 23.36], [6.687, 0.693, 22.256], [3.19, 7.376, 23.791], [10.186, 9.82, 23.73], [8.438, 1.81, 21.968], [1.43, 0.372, 18.069], [3.228, 5.68, 20.181], [1.44, 3.275, 23.361], [1.437, 4.531, 21.78], [2.906, 6.697, 15.944], [3.438, 1.158, 16.516], [10.025, 1.339, 16.262], [8.377, 5.558, 18.233], [8.46, 4.4, 16.152], [4.978, 0.638, 12.33], [4.651, 10.155, 16.395], [3.508, 7.742, 14.045], [1.808, 4.659, 16.13], [3.401, 1.375, 13.524], [9.856, 10.36, 11.505], [2.421, 3.672, 12.569], [1.634, 2.76, 14.953], [1.541, 0.564, 15.662], [8.001, 1.117, 14.994], [1.834, 0.459, 10.728], [1.524, 2.964, 17.936], [5.349, 4.219, 16.598], [1.301, 8.132, 17.908], [7.643, 8.97, 11.923], [0.869, 1.472, 12.952]]}, "structure_after_r2SCAN": {"cell_angstrom": [10.5, 10.5, 29.0], "elements": "O O Si O O O O O O Si Si O Si Si Si O O O Si O O O Si O O O Si Si O O Si O O O Si O Si O O Si O O O O O Si O Si O Si Si O O Si Si Si O O O O O Si O O O O Si Si O O O O Hf Hf O Hf O O Hf O Hf O O Hf Hf O Hf O Hf O O O O O O Hf O O O O O Hf O Hf O O Hf Hf O O Hf O O O O O O O O O Hf O O O O Hf O O Hf Hf Hf O O Hf O Hf Hf O O O O O Hf O O O O O Tb Tb Ti Tb Tb O O O O Tb Tb O O Ti O O O", "tags": "100001000111110101000100000111101001000111011101100111001001000100101010111212121111222121222211111122111121212122212122121122121111222222221122111111111111111111111", "positions_angstrom": [[5.304, 4.506, 10.187], [2.27, 1.735, 8.399], [4.449, 5.534, 6.202], [8.019, 7.15, 5.209], [8.524, 3.012, 6.433], [10.581, 4.807, 10.55], [5.318, 6.712, 5.461], [0.569, 9.319, 8.649], [6.514, 10.289, 7.699], [2.983, 0.772, 9.573], [0.848, 7.544, 12.247], [5.928, 8.677, 9.845], [0.474, 0.854, 11.369], [9.074, 9.244, 12.572], [6.81, 8.898, 8.517], [6.389, 4.288, 12.586], [5.598, 1.404, 5.836], [8.337, 9.026, 9.118], [6.651, 0.181, 6.101], [6.735, 7.722, 7.407], [9.37, 0.597, 7.853], [9.029, 10.02, 13.957], [8.494, 4.187, 7.546], [1.124, 5.967, 8.324], [9.398, 8.479, 6.9], [2.342, 7.92, 7.178], [1.857, 1.486, 6.811], [9.7, 3.492, 10.189], [4.298, 1.183, 10.37], [1.694, 6.124, 12.844], [7.631, 3.22, 12.476], [7.057, 4.287, 8.246], [4.21, 5.69, 12.334], [2.818, 5.676, 6.108], [5.484, 4.293, 8.591], [5.891, 0.212, 14.761], [4.62, 2.615, 6.334], [8.17, 0.663, 5.664], [8.886, 5.684, 7.13], [6.257, 8.265, 11.392], [9.826, 7.778, 12.736], [6.43, 6.651, 11.419], [1.88, 10.378, 6.579], [1.819, 8.669, 12.798], [-0.128, 2.099, 10.55], [1.083, 5.898, 9.898], [4.791, 5.529, 7.797], [2.718, 5.171, 11.928], [5.055, 8.813, 12.331], [1.972, 9.331, 7.813], [1.638, 6.504, 6.858], [8.328, 3.58, 11.043], [8.571, 3.389, 13.782], [5.628, 5.27, 11.576], [9.27, 1.555, 6.529], [6.573, 7.714, 5.787], [0.777, 7.301, 10.642], [0.367, 1.914, 6.252], [4.869, 4.063, 5.602], [7.044, 1.717, 12.601], [4.868, 2.918, 7.936], [9.285, 6.987, 6.248], [3.149, 9.836, 8.805], [6.531, 5.932, 15.711], [9.59, 3.572, 8.574], [6.321, 9.27, 5.314], [2.162, 2.46, 13.185], [9.541, 9.507, 8.156], [3.926, 4.517, 14.964], [3.066, 2.214, 6.014], [2.581, 5.496, 10.367], [0.346, 6.641, 5.856], [6.646, 2.179, 17.821], [8.454, 4.608, 19.14], [10.043, 0.754, 19.418], [3.113, 1.086, 21.66], [8.153, 0.773, 17.436], [8.362, 10.178, 21.181], [4.911, 9.875, 19.1], [6.611, 7.773, 23.194], [10.129, 1.993, 17.739], [6.643, 3.578, 19.25], [1.528, 5.896, 17.634], [3.068, 7.33, 17.61], [10.112, 6.334, 21.671], [3.108, 4.96, 23.145], [8.366, 3.669, 22.768], [10.17, 3.477, 19.329], [4.864, 8.921, 22.765], [3.253, 9.538, 15.016], [1.364, 7.45, 21.379], [4.861, 2.205, 21.374], [4.863, 7.452, 21.376], [3.11, 10.21, 23.128], [10.174, 6.026, 15.842], [8.324, 9.866, 18.964], [10.132, 6.045, 19.443], [4.784, 5.927, 17.497], [6.642, 0.816, 19.548], [8.342, 8.388, 17.373], [10.111, 7.772, 23.194], [3.113, 6.333, 21.671], [3.152, 0.805, 19.501], [1.378, 4.597, 19.139], [5.063, 0.76, 17.623], [3.091, 3.527, 19.403], [6.612, 6.336, 21.668], [3.072, 2.044, 17.895], [10.116, 2.52, 23.188], [6.519, 6.116, 19.478], [8.363, 8.924, 22.766], [6.583, 3.075, 15.853], [8.368, 4.928, 21.188], [1.367, 2.204, 21.369], [1.358, 10.176, 21.181], [4.912, 8.648, 17.165], [6.615, 10.216, 23.137], [3.142, 8.813, 19.097], [4.868, 10.177, 21.182], [10.117, 4.962, 23.145], [1.287, 9.786, 19.03], [3.112, 2.516, 23.194], [6.583, 8.733, 19.17], [8.533, 3.332, 17.458], [4.858, 4.926, 21.189], [4.862, 3.669, 22.769], [10.044, 8.735, 19.212], [6.613, 4.963, 23.139], [4.79, 4.725, 19.156], [6.629, 7.216, 17.695], [10.084, 7.182, 17.65], [4.742, 3.346, 17.554], [8.361, 7.453, 21.377], [10.114, 1.085, 21.661], [6.612, 2.522, 23.19], [1.363, 8.92, 22.766], [6.612, 1.087, 21.662], [3.115, 7.77, 23.197], [10.112, 10.214, 23.136], [8.364, 2.204, 21.374], [1.361, 0.678, 17.548], [3.18, 6.114, 19.523], [1.365, 3.669, 22.767], [1.363, 4.925, 21.186], [2.888, 6.886, 15.642], [3.354, 1.35, 16.011], [10.044, 1.578, 15.781], [8.281, 5.915, 17.641], [8.382, 4.759, 15.594], [5.094, 0.646, 12.336], [4.579, 10.392, 15.893], [3.517, 7.796, 13.776], [1.678, 5.001, 15.573], [3.373, 1.438, 13.306], [9.926, 10.14, 11.492], [2.435, 3.617, 12.1], [1.626, 3.0, 14.583], [1.46, 0.617, 15.152], [8.04, 1.237, 14.786], [1.84, 0.45, 10.683], [1.409, 3.264, 17.425], [5.266, 4.527, 16.001], [1.26, 8.425, 17.414], [7.603, 8.974, 11.932], [0.863, 1.44, 12.85]]}, "notes_on_the_results": {"known_limit": "Where our DFT code holds a lanthanide's 4f shell in the core, it uses pslibrary's PAW files with an added f projector. That projector was set by agreement with VASP, so a repeat in VASP isn't wholly independent. "}, "run_times": ["melt and quench of 2 cells with the learned potential PET-MAD, 64 runs (165 atoms): 2,053 to 5,616 s each on 4 vCPUs (AMD EPYC, Intel Xeon).", "r²SCAN relaxation in our DFT code, 128 runs (165 atoms): 130 to 933 s each on 16 vCPUs (AMD EPYC, Intel Xeon).", "HSE06 single point in our DFT code, 4 runs (165 atoms): 661 to 766 s each on 16 vCPUs (AMD EPYC)."]}